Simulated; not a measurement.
{"material": "amorphous Ge₅₁Ti₄₉ oxide", "nominal_atomic_percent": {"Ge": 17.0, "O": 66.67, "Ti": 16.33}, "how_its_cells_were_made": "The learned potential PET-MAD-S 1.6 cooled 6 melts of about 100 atoms (starting temperature 3100 to 3500 K) at 68 to 77 K/ps, with its pressure corrected to DFT's, to 45% of their starting temperature, and then to 300 K in a few ps. VASP, in r²SCAN+rVV10 without spin, then relaxed each glass's atoms and volume at 0 K. Springs kept the hot anions from pairing. So fast a quench leaves more disorder than a real glass has, and the composition may really crystallise or unmix.", "cell": "Number 1 of 6. One cell's values scatter about the glass's.", "atoms_in_the_cell": {"Ge": 17, "O": 66, "Ti": 16}, "structure": {"method": "A learned potential's quench, last relaxed in r²SCAN+rVV10 by our DFT code.", "cubic_cell_side_angstrom": 11.069, "positions_angstrom": {"Ge": [[9.65, 9.75, 5.78], [10.77, 10.72, 2.94], [3.95, 8.92, 5.47], [0.69, 4.49, 3.57], [5.72, 9.68, 9.37], [10.13, 5.16, 1.09], [4.96, 2.95, 10.1], [7.5, 7.89, 0.06], [7.88, 6.2, 4.91], [6.82, 10.21, 6.64], [7.54, 2.13, 5.58], [3.53, 1.6, 1.49], [2.66, 10.55, 9.49], [3.5, 6.0, 4.11], [2.74, 10.01, 2.82], [7.57, 4.36, 7.7], [7.14, 4.68, 0.11]], "O": [[0.22, 4.08, 1.91], [5.56, 8.06, 8.68], [6.76, 3.31, 10.19], [10.45, 6.55, 2.07], [10.47, 0.88, 1.74], [4.38, 10.77, 9.72], [4.21, 7.15, 10.8], [1.35, 10.84, 3.54], [9.9, 0.08, 6.81], [5.98, 5.02, 1.41], [7.77, 5.26, 3.43], [9.78, 7.02, 7.92], [10.94, 8.58, 6.03], [9.22, 2.5, 5.22], [0.1, 2.93, 10.6], [3.93, 1.77, 6.05], [4.04, 4.48, 4.71], [6.36, 7.01, 4.55], [3.48, 10.89, 1.53], [9.61, 10.53, 4.21], [8.33, 5.25, 6.33], [4.72, 4.77, 10.3], [6.13, 5.27, 8.0], [3.73, 7.18, 5.34], [2.19, 5.73, 0.17], [1.49, 10.86, 10.75], [0.82, 7.96, 10.9], [0.32, 9.62, 8.36], [2.68, 8.87, 9.03], [10.37, 5.65, 10.47], [1.09, 6.99, 8.72], [10.55, 4.97, 4.77], [7.34, 7.53, 1.75], [8.88, 4.22, 8.84], [4.03, 9.75, 3.96], [11.01, 2.36, 7.59], [3.29, 3.94, 1.31], [1.26, 6.64, 6.35], [7.11, 0.45, 5.54], [5.27, 9.46, 6.41], [10.96, 4.73, 7.16], [1.87, 2.01, 0.97], [7.27, 2.73, 7.19], [6.34, 2.82, 4.53], [3.37, 6.24, 8.52], [2.16, 8.41, 2.34], [4.94, 2.31, 8.45], [9.28, 7.22, 4.94], [8.61, 4.35, 0.97], [1.23, 4.5, 9.22], [7.02, 6.31, 10.34], [0.98, 3.02, 4.55], [9.11, 8.18, 10.56], [1.87, 5.78, 3.47], [4.91, 1.92, 0.46], [6.8, 10.6, 8.34], [4.41, 6.41, 2.65], [8.1, 9.09, 6.26], [2.65, 3.83, 7.14], [3.02, 2.88, 9.84], [10.57, 9.29, 1.96], [2.53, 9.37, 6.39], [3.84, 1.97, 3.16], [10.28, 0.73, 9.73], [6.52, 9.31, 10.88], [2.1, 0.68, 8.25]], "Ti": [[3.31, 2.21, 7.7], [1.32, 8.46, 7.35], [10.41, 7.29, 9.61], [1.86, 5.36, 7.68], [10.4, 6.51, 6.23], [1.9, 3.73, 10.97], [4.04, 5.5, 0.9], [10.64, 3.69, 8.87], [0.54, 7.93, 1.63], [10.74, 3.28, 5.82], [2.47, 7.24, 10.08], [0.3, 1.12, 0.18], [5.16, 6.35, 9.12], [11.04, 0.37, 8.18], [6.44, 6.34, 2.77], [4.52, 2.73, 4.62]]}}, "density": {"method": "The volume that VASP's r²SCAN+rVV10 gave after the learned potential's quench.", "known_error": "It was 4% from the measured density (root mean square) in 45 oxide glasses and dense films.", "g_per_cm3": 3.74}, "thermal_conductivity": {"method": "Calculated by the harmonic theory of Allen and Feldman, in r²SCAN+rVV10 without spin, by our plane-wave PAW DFT code. That relaxed the cell's atoms again at its volume, to 0.003 eV/Å, and found its force constants by perturbation theory, at 500 eV and Γ. They were interpolated to 4×4×4 wavevectors, with the long-ranged forces of the Born charges. A mode's diffusivity sums its couplings to the others by the heat flux, and we gave that sum's delta function a Gaussian's standard deviation of 1.2 meV, which is four spacings of the lower half of the modes. The modes have Bose–Einstein statistics, and the structure is frozen at every temperature. Anharmonicity, the long free paths of sound waves, any electrons' heat and a film's interfaces are left out.", "known_error": "It usually reads low, and it failed its check on films. For about 55 bulk oxide glasses at room temperature, it gave a median 0.8 of the measured value, and 0.65 to 1.1 for eight in ten. About a quarter of those were measured as diffusivities, which we multiplied by our own heat capacities. For 19 oxide and nitride films the median was 0.8 too, but that range was 0.5 to 1.6, and it predicted the changes between one laboratory's films no better than assuming none. In–Zn and In–Ga–Zn oxides read 0.45 to 0.75, and no oxide of Hf or Zr could be checked. Other temperatures are nearly unchecked, and the cold values can be much lower still, as Si₃N₄'s was at 100 K.", "at_300_k_w_per_m_k": 0.741, "along_x_y_and_z_at_300_k_w_per_m_k": [0.776, 0.673, 0.773], "by_temperature_w_per_m_k": {"100 K": 0.398, "150 K": 0.532, "200 K": 0.625, "250 K": 0.691, "300 K": 0.741, "400 K": 0.806, "500 K": 0.844, "600 K": 0.868}}, "dielectric_response": {"method": "Perturbation theory in r²SCAN+rVV10 by our DFT code, on a shifted 2×2×2 mesh, with the ions' part from the harmonic modes at Γ. One soft mode can dominate that part in a cell.", "known_error": "These weren't themselves checked against measurements. In 356 oxide cells both constants were a median 2% above those of a method in VASP, whose static constant erred by about 25% against measured oxides. That one was 1.6 to 1.8 times too high for five of nine films with much La or Zr, and only 0.4 to 0.6 of the four highest measured constants, those of Nb₂O₅, SrTa₂O₆, LaLuO₃ and a bismuth borate.", "electronic_dielectric_constant": 3.6, "static_dielectric_constant": 10.3, "mean_born_charges_e": {"Ge": 3.7, "O": -2.0, "Ti": 4.31}}, "run_times": ["r²SCAN+rVV10 relaxation, perturbation theory with a field and Allen–Feldman sums in our DFT code (99 atoms): 643 s on 16 vCPUs (AMD EPYC)."]}